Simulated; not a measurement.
{"formula": "Ba3Ta2O8", "space_group": "R-3m", "property": "Seebeck coefficient against doping and temperature", "of": {"carriers": "electrons"}, "method": {"name": "Boltzmann equation at a constant relaxation time, on HSE06's bands with spin–orbit coupling, as our own script fitted them to its levels and r²SCAN's", "program": "The DFT code and BoltzTraP2 26.3.1", "known_error": "In our only tests with gaps over 1 eV in r²SCAN, on three oxides and TiCoSb, whose gaps reach 2.2 eV, it fell short of all 14 measured coefficients, typically by a third."}, "notes": ["BoltzTraP2 interpolated the bands from 91 k-points that symmetry leaves distinct, and misses further points near the edges by about 2 meV.", "Each mass is that of one parabolic band with as many electrons and the same conductivity or Seebeck coefficient.", "The values without an axis are for grains of all orientations side by side.", "While one sign of carrier conducts, the coefficient depends on how the relaxation time changes with energy, and not on its length. The second set of values has scattering in proportion to the density of states, which in doped crystals missed measurements by more, nearly always falling short, and sometimes had the wrong sign.", "The highest power factor is sought among the dopings of 10¹⁷ to 10²¹ per cm³ that give the coefficient the carriers' own sign, and leave the Fermi level within 0.5 eV of the gap.", "Doping only moves the Fermi level in the static crystal's bands, which is crude at 10²¹ per cm³. Phonon drag and polarons are left out, and whether the crystal can be so doped or so heated isn't calculated.", "The remaining notes are on the crystal's structure and ground state.", "In a wide-gap oxide of Ti, V, Nb, Ta, Mo or W, the gap in r²SCAN is typically 0 to 15% below the measured edge of absorption, by our tests."], "caution": "Some of these results are doubtful; see the notes after them.", "values": {"net_doping_per_cm3": [1e+18, 1e+19, 1e+20, 1e+21], "seebeck_coefficient_microvolt_per_K": {"300 K": [-386, -197, -61, null], "600 K": [-477, -282, -113, null], "900 K": [-531, -335, -154, null]}, "seebeck_coefficient_with_scattering_by_density_of_states_microvolt_per_K": {"300 K": [-337, -155, -36, null], "600 K": [-426, -234, -75, null], "900 K": [-478, -282, -107, null]}, "seebeck_coefficient_by_axis_microvolt_per_K": {"a": {"300 K": [-386, -197, -61, null], "600 K": [-477, -282, -114, null], "900 K": [-532, -336, -155, null]}, "c": {"300 K": [-386, -197, -60, null], "600 K": [-476, -281, -111, null], "900 K": [-529, -332, -151, null]}}, "conductivity_over_relaxation_time_1e18_per_ohm_m_s": {"300 K": [0.064, 0.64, 6.0, null], "600 K": [0.062, 0.62, 5.9, null], "900 K": [0.059, 0.59, 5.7, null]}, "conductivity_over_relaxation_time_by_axis_1e18_per_ohm_m_s": {"a": {"300 K": [0.073, 0.72, 6.7, null], "600 K": [0.07, 0.7, 6.6, null], "900 K": [0.067, 0.67, 6.4, null]}, "c": {"300 K": [0.048, 0.48, 4.4, null], "600 K": [0.046, 0.46, 4.3, null], "900 K": [0.044, 0.44, 4.1, null]}}, "fermi_level_above_the_conduction_band_bottom_eV": {"300 K": [-0.05, 0.02, 0.17, null], "600 K": [-0.16, -0.03, 0.16, null], "900 K": [-0.29, -0.1, 0.13, null]}, "conductivity_mass_in_electron_masses": {"300 K": [0.44, 0.44, 0.47, null], "600 K": [0.45, 0.46, 0.48, null], "900 K": [0.47, 0.48, 0.5, null]}, "seebeck_mass_in_electron_masses": {"300 K": [0.43, 0.44, 0.45, null], "600 K": [0.44, 0.44, 0.45, null], "900 K": [0.45, 0.45, 0.46, null]}, "highest_power_factor_over_relaxation_time_1e10_W_per_m_K2_s": {"300 K": 2.7, "600 K": 7.6, "900 K": 14}, "doping_at_that_power_factor_per_cm3": {"300 K": 2e+19, "600 K": 7e+19, "900 K": 1e+20}, "seebeck_coefficient_at_that_power_factor_microvolt_per_K": {"300 K": -137, "600 K": -132, "900 K": -139}, "gap_of_these_bands_eV": 6.06}, "structure": {"cell": {"a": 6.073, "c": 21.344}, "sites": [["Ba", "3a", 0, 0, 0], ["Ba", "6c", 0, 0, 0.199], ["Ta", "6c", 0, 0, 0.4055], ["O", "6c", 0, 0, 0.3193], ["O", "18h", 0.1662, 0.8338, 0.5656]], "relaxed_in": "r²SCAN", "starting_structure": "a calculated one, made by putting other elements into a structure from the Materials Project or the Crystallography Open Database and relaxing it with the learned potential PET-OMat"}, "ground_state": {"method": "r²SCAN", "program": "dft", "energy_above_hull_meV_per_atom": 51, "magnetic_order": "none"}, "notes_on_the_results": {"notes": ["The bands are r²SCAN's, corrected by a fit to HSE06's own levels at 35 k-points. Near the edges the fit misses a point that is left out of it by about 4 meV, on average.", "The bands have a gap of 6.06 eV, against a gap of 5.21 eV in r²SCAN with spin–orbit coupling.", "Within 0.3 eV of their bottom, the conduction bands have minima at Γ (one valley).", "A null Seebeck coefficient at one doping is where the Fermi level would lie over 0.5 eV beyond the gap, which wasn't calculated."]}, "run_times": {"this_property": ["r²SCAN+SOC single point with band energies, 5 runs (13 atoms, 50 k-points): from 8 s (bands at 5 k-points) to 23 s (bands at 75 k-points) on 16 vCPUs (AMD EPYC), summing to 69 s.", "Gaussian-process model of a hybrid's correction to the bands, 3 runs: 1 to 2 s each on 4 vCPUs (AMD EPYC), summing to 5 s.", "HSE06+SOC single point with band energies, 2 runs (13 atoms, 25 k-points, light settings): 1.9 min (bands at 12 k-points) and 2.1 min (bands at 18 k-points) on 16 vCPUs (AMD EPYC).", "BoltzTraP2, band interpolation and Boltzmann transport (13 atoms, 14 bands, 91 irreducible k-points): 7 s on 4 vCPUs (AMD EPYC).", "BoltzTraP2, band interpolation and search for valleys (13 atoms, 14 bands, 91 irreducible k-points): 4 s on 4 vCPUs (AMD EPYC).", "Together these used 82 vCPU-minutes."]}}